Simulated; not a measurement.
{"formula": "Sc2SnO2", "space_group": "I4/mmm", "property": "relaxed structure and formation energy", "method": {"name": "r²SCAN", "program": "dft", "known_error": "On oxides and halides in our tests, it missed measured formation enthalpies by 0.07 eV per atom and volumes by 1% on average. Its competing phases and elements may have used any of our builds. Put on one zero, their energies agreed within 0.13 meV per atom in nine of ten, but about one magnetic run in fifty ended in another state."}, "notes": ["A learned potential took the relaxation's first steps, and DFT finished it. No distortion of lower symmetry was looked for, except any that an order of spins or orbitals brings, so the crystal may be unstable against one.", "The values with spin–orbit coupling rest on a further run, with no atom moved. All the others leave it out.", "The hull is built from a list of measured and predicted phases of these elements, in the same method. Most of those were relaxed by a learned potential and then loosely by DFT, which in a few left the potential's cell as it was.", "In our tests the cohesive energies of 22 transition metals missed by 0.4 eV per atom on average, and a compound carries its elements' errors in proportion.", "The states at the Fermi level are averaged over about 0.1 eV.", "The formation energy is relative to hcp Sc (ferromagnetic in r²SCAN, unlike the real metal; the moments lower that metal by about 40 meV per Sc atom), grey Sn and O₂ molecules.", "Our list of phases has no other structure of this formula, so none was compared."], "structure": {"cell": {"a": 3.577, "c": 13.345}, "sites": [["Sc", "4e", 0, 0, 0.3259], ["Sn", "2a", 0, 0, 0], ["O", "4d", 0, 0.5, 0.25]], "relaxed_in": "r²SCAN", "before_relaxation": {"source": "a calculated one from the Alexandria database", "space_group": "I4/mmm", "cell": {"a": 3.609, "c": 13.369}, "sites": [["Sc", "4e", 0, 0, 0.3262], ["Sn", "2a", 0, 0, 0], ["O", "4d", 0, 0.5, 0.25]]}}, "values": {"formation_energy_eV_per_atom": -2.677, "energy_above_hull_meV_per_atom": 82, "cohesive_energy_eV_per_atom": 6.08, "band_gap_eV": 0.0, "states_at_fermi_level_per_eV_per_atom": 0.17, "unenhanced_sommerfeld_coefficient_mJ_per_K2_per_mol_of_atoms": 0.41, "density_g_per_cm3": 4.68, "volume_Å3_per_atom": 17.08, "magnetic_order": "none", "formation_energy_with_spin_orbit_eV_per_atom": -2.677, "band_gap_with_spin_orbit_eV": 0.0, "states_at_fermi_level_with_spin_orbit_per_eV_per_atom": 0.18, "dimensions_of_bonding": 3, "is_polar": false, "nearest_neighbours_Å": {"Sc–O": 2.06, "Sc–Sn": 3.43}, "neighbours": {"Sc": "4 O at 2.06 Å, 8 Sc (4 at 3.24 and 4 at 3.58 Å) and 4 Sn at 3.43 Å", "Sn": "8 Sc at 3.43 Å and 4 Sn at 3.58 Å", "O": "4 Sc at 2.06 Å"}, "lowest_mixture_of_other_formulas": [{"formula": "Sc2O3", "space_group": "Ia-3", "share_of_atoms": 0.667, "formation_energy_eV_per_atom": -3.857, "structure_is_from": "the Materials Project"}, {"formula": "ScSn2", "space_group": "I4_1/amd", "share_of_atoms": 0.2, "formation_energy_eV_per_atom": -0.473, "structure_is_from": "the Materials Project"}, {"formula": "ScSn", "space_group": "I4_1/amd", "share_of_atoms": 0.133, "formation_energy_eV_per_atom": -0.695, "structure_is_by_analogy": true}], "energy_above_that_mixture_meV_per_atom": 82}, "notes_on_the_results": {"notes": ["Through its 4 O, Sc shares edges with 4 Sc, and corners with 4 Sc (Sc–O–Sc 121°). That count leaves out Sn.", "No lower state came from starting with parallel spins."]}, "run_times": {"relaxation_and_ground_state": ["The learned potential PET-MAD, first guess at the structure, which DFT may not use (5 atoms): 8 s on 4 vCPUs (AMD EPYC).", "r²SCAN single point, 5 runs (5 atoms): from 4 s (400 k-points, spin-polarised, light settings) to 11 s (1,125 k-points) on 4 vCPUs, summing to 40 s.", "r²SCAN relaxation (5 atoms, 512 k-points, 6 steps): 13 s on 4 vCPUs (Intel Xeon).", "r²SCAN single point with band energies (5 atoms, 512 k-points, bands at 223 k-points): 14 s on 4 vCPUs (Intel Xeon).", "r²SCAN single point with density of states (5 atoms, 243 k-points, 1,944-point k-mesh for the density of states): 10 s on 4 vCPUs (Intel Xeon).", "r²SCAN+SOC single point with density of states (5 atoms, 243 k-points, 1,944-point k-mesh for the density of states): 23 s on 4 vCPUs (Intel Xeon 6975P-C).", "Together these used 7.2 vCPU-minutes."]}}